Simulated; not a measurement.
{"formula": "AuTi4N2S", "space_group": "P-6m2", "property": "Mössbauer parameters", "of": {"nucleus": "197Au"}, "method": {"name": "r²SCAN", "program": "dft", "known_error": "Those of linear gold(I) were 11 to 38% too small, and those of square-planar gold(III) up to 1.9 mm/s off, most of all where the measured one is near zero."}, "notes": ["Spin–orbit coupling is left out, which can move the gradients at and beside Au. In our tests it moved some heavy elements' by next to nothing, and Bi's in Bi₂Se₃ by over half.", "The line was fitted to shifts from −1.47 to +2.45 mm/s, so one outside that range may be further off."], "values": {"sites": {"Au": {"isomer_shift_mm_per_s": null, "quadrupole_splitting_mm_per_s": -3.88, "Vzz_1e21_V_per_m2": -36.6, "asymmetry": 0, "Vzz_axis": "along c"}}}, "structure": {"cell": {"a": 3.107, "c": 12.183}, "sites": [["Au", "1a", 0, 0, 0], ["Ti", "2g", 0, 0, 0.3605], ["Ti", "2h", "1/3", "2/3", 0.1801], ["N", "2i", "2/3", "1/3", 0.2669], ["S", "1d", "1/3", "2/3", 0.5]], "relaxed_in": "r²SCAN", "starting_structure": "a calculated one from the Open Quantum Materials Database"}, "ground_state": {"method": "r²SCAN", "program": "dft", "energy_above_hull_meV_per_atom": 53, "magnetic_order": "none"}, "notes_on_the_results": {"notes": ["The parameters are for atoms at rest. Velocities are for the γ ray of 77.3 keV. The splitting has the sign of eQVzz, for the ground level's tabulated quadrupole moment Q of +547 mb (Stone, IAEA, INDC(NDS)-0833, 2021).", "At Au the isomer shift comes out as +4.37 mm/s.", "By Löwdin's projections in the DFT code, Au's d orbitals hold 9.60 electrons, and dxy + dx²−y² − (dxz + dyz)/2 − dz² is +0.08, with z along the axis of Vzz. These counts move charge from anions to cations, so they compare only between sites with like neighbours, and to about 0.03 electron. A positive imbalance makes Vzz more positive, but uneven p orbitals, which aren't counted, often outweigh it.", "The isomer shift is against a source in Pt, from the density at the nucleus by a straight line that is fitted to the measured shifts of 12 sites. It misses those by nearly a fifth of their range, so the shift isn't given as a value."]}, "run_times": {"this_property": ["r²SCAN single point with electric field gradients (8 atoms, 4,732 k-points): 2.1 min on 4 vCPUs (Intel Xeon).", "r²SCAN single point with electric field gradients on a coarser k-mesh as a check (8 atoms, 2,400 k-points): 19 s on 4 vCPUs (Intel Xeon).", "r²SCAN single point (8 atoms, 1,024 k-points): 23 s on 4 vCPUs (AMD EPYC).", "Together these used 11 vCPU-minutes."]}}